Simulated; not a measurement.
{"formula": "AgGaS2", "space_group": "I-42d", "property": "a calculation that gave no result", "of": "the optical frequencies, with the atoms that move in each", "method": {"name": "lattice dynamics at Γ, starting from the crystal as relaxed in SCAN", "program": "VASP 6.6.1", "in_general": "The harmonic frequencies at the zone centre of the primitive cell are calculated in the ground state's own method and magnetic order, for a metal or an insulator. They leave out the longitudinal shift, anharmonicity and the rest of the zone, so they can't show that a crystal is stable. Against 15 or more crystals' measurements, r²SCAN's and HSE06's highest frequency was typically 2 or 3% off, more if soft. Our DFT code gives the force constants, or VASP the forces on displaced atoms, from which our own scripts take them. The scripts impose the crystal's symmetry and the acoustic sum rule, and find the modes."}, "notes": ["Its times may leave out other runs that it had begun."], "structure": {"cell": {"a": 5.733, "c": 10.399}, "sites": [["Ag", "4a", 0, 0, 0], ["Ga", "4b", 0, 0, 0.5], ["S", "8d", 0.2881, 0.25, 0.125]], "relaxed_in": "SCAN", "starting_structure": "a measured one from the Crystallography Open Database"}, "notes_on_the_results": {"notes": ["VASP's forces in the displaced cells contradict one another, since two force constants that have to be equal differ by 1.5 eV/Å²."]}, "run_times": {"this_calculation": ["VASP, SCAN forces in one displaced cell for Γ phonons, 7 runs (8 atoms, 147 k-points): 5.0 to 16 min each on 16 vCPUs, summing to 52 min."]}}